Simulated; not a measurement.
{"material": "amorphous SiO₂/largely crystalline HfO₂ with an oxide layer of 75% Li and 25% Ga", "family": "dipole layers between amorphous silica and largely crystalline hafnia", "design": {"dopant": "Li", "codopant": "Ga", "share": 25}, "added_cations_1e14_per_cm2": {"Ga": 1.81, "Li": 5.44}, "method": "Learned potentials made this structure. NEP89 quenched the two films, and PET-MAD relaxed them, and then, with every mass set to 25 u, melted the middle of the stack at 5000 K, held it at 3200 K for 4.5 ps, cooled it to 1400 K in 9 ps and then to 100 K, and relaxed it. r²SCAN at 500 eV (PAW, Γ point, dipole correction) then relaxed it for up to 12 steps, towards 0.12 eV/Å. Atoms tagged 0 stayed where the potentials put them, and those tagged 2 moved as one body. The undoped stacks' and crystalline oxides' values were calculated beforehand in the DFT code, with the same PAW files. A threshold shift is the vacuum step of a blank, which is the same stack with a layer of HfO₂, less this stack's.", "check_against_measurements": "This method missed its check: for six elements, differences between mean shifts were 0.32 V off, where 0.25 was allowed and predicting no change gives 0.44. That supports a large change's direction, and not its size. The other quantities are unchecked. No measured shift was compared for Ga. No measured shift was compared for Li.", "limits": "There is no silicon channel, gate metal or fixed charge, and the layer was put at the interface by hand. The potentials have no explicit long-range electrostatics. PET-MAD's energies favour large dipoles more than r²SCAN's do, so it probably exaggerates differences between layers. The slab's free faces can set its gap. The melt's height is fixed by an assumed volume for each oxide, which the added thickness mostly repeats.", "note": "This is one small glass. Its step scatters from glass to glass by 0.6 to 1.2 V, depending on the layer, so only the mean of many is a prediction. A state's shares are as the DFT code divides it among the atoms, and another division would give other shares.", "zero_of_the_shifts": "The blank only adds HfO₂ to HfO₂, which should shift nothing, yet its vacuum step lies 0.26 ± 0.05 V from that of the stack with no layer, for an unknown cause. So the zero of these shifts is unsure by about that much, and those from the blank were mostly more negative than the measured ones.", "threshold_shift_of_all_cells_V": {"mean": -0.715, "standard_error": 0.075, "cells": 126, "mean_from_the_stack_with_no_layer": -0.449}, "r2SCAN": {"vacuum_step_hafnia_less_silica_eV": -0.296, "slab_gap_eV": 4.116, "highest_filled_state_shares": {"Si": 0.0, "O": 0.96, "Hf": 0.04, "Ga": 0.0, "Li": 0.0}, "lowest_empty_state_shares": {"Si": 0.11, "O": 0.63, "Hf": 0.13, "Ga": 0.05, "Li": 0.07}, "threshold_shift_V": -1.398, "largest_force_left_eV_per_angstrom": 0.102, "dopants": {"Ga": {"effective_coordination_number": 3.9, "oxygen_bond_angstrom": 1.844, "share_of_its_oxygens_on_Si": 0.0, "share_of_its_oxygens_on_Hf": 1.0}, "Li": {"effective_coordination_number": 3.11, "oxygen_bond_angstrom": 2.017, "share_of_its_oxygens_on_Si": 0.42, "share_of_its_oxygens_on_Hf": 0.74}}, "Si_O_Si_bridges": 42, "oxygens_on_one_Si": 12, "O_O_bonds": 0}, "structure_from_the_learned_potentials": {"cell_angstrom": [10.5, 10.5, 28.0], "elements": "Si O O O O O Si O O O O O Si Si O Si O O O Si O O O Si O Si Si Si O O Si Si O Si Si Si O O O Si Si O Si O O Si O O O O O Si O Si O O O O Si O Si O Si O O O O O O O O O O O O O O O Hf Hf O O O O O Hf Hf Hf Hf O O O O O O O Hf O Hf Hf O Hf O Hf Hf O O O O O Hf O O O O O O Hf O O O Hf O O Hf Hf O Hf O O Hf O Hf Hf O Hf O O O O O O Hf Hf O Ga O Li Li O O Li Li Li Li O O Ga", "tags": "11011111001111111000010010000111011000100000100000101010101000101110011111122212122121211121221121222221222111211212211212111112221221221112221111111111111111", "positions_angstrom": [[9.55, 0.616, 11.66], [2.433, 4.312, 16.026], [5.498, 1.942, 7.874], [5.434, 7.538, 11.859], [8.008, 3.946, 10.992], [3.63, 8.009, 10.015], [2.563, 6.888, 9.495], [7.654, 0.577, 14.807], [8.62, 5.064, 6.775], [3.021, 6.167, 8.081], [5.079, 1.059, 14.718], [10.204, 5.479, 11.175], [5.008, 8.557, 10.665], [8.655, 5.413, 10.759], [9.853, 7.048, 17.05], [0.249, 8.614, 13.109], [4.962, 5.046, 16.478], [2.45, 4.68, 5.872], [6.457, 4.384, 8.104], [3.416, 8.642, 6.336], [3.221, 0.674, 7.514], [8.39, 5.879, 9.241], [1.993, 8.897, 7.132], [6.089, 3.212, 7.052], [1.107, 7.34, 12.48], [8.752, 9.887, 7.397], [2.376, 6.126, 6.566], [6.188, 8.374, 7.887], [5.011, 3.895, 6.049], [3.693, 1.465, 9.932], [3.976, 3.978, 15.794], [4.666, 1.196, 11.179], [9.232, 0.253, 6.097], [1.14, 5.84, 11.859], [3.891, 1.899, 14.077], [0.744, 7.982, 7.658], [3.233, 3.182, 7.867], [9.786, 8.64, 7.569], [1.122, 7.598, 9.196], [7.53, 5.58, 7.891], [8.826, 3.444, 6.676], [0.48, 1.343, 7.715], [0.002, 1.269, 6.155], [3.533, 9.895, 5.305], [1.643, 4.665, 12.875], [3.462, 3.5, 6.268], [7.404, 2.807, 6.204], [4.726, 8.61, 7.269], [8.807, 0.345, 8.716], [3.287, 2.171, 5.361], [6.505, 6.387, 13.996], [3.953, 1.818, 8.416], [8.02, 0.142, 11.611], [2.821, 0.724, 5.908], [3.852, 1.692, 12.463], [9.991, 2.781, 5.748], [4.425, 7.714, 16.29], [9.069, 2.975, 8.218], [6.355, 6.307, 12.41], [6.768, 6.92, 7.469], [9.789, 1.638, 8.775], [0.836, 6.633, 6.728], [6.692, 3.421, 11.787], [7.237, 9.408, 7.223], [2.348, 1.869, 14.564], [10.302, 9.589, 11.839], [10.158, 1.524, 10.366], [3.229, 7.18, 5.655], [1.272, 0.677, 5.394], [2.321, 5.822, 10.7], [9.408, 4.42, 14.27], [6.156, 8.525, 9.509], [4.389, 2.669, 16.669], [8.412, 5.372, 19.075], [2.711, 10.1, 16.334], [10.085, 5.402, 22.645], [2.028, 5.408, 22.685], [7.596, 3.66, 20.877], [1.108, 0.45, 15.581], [0.88, 0.152, 22.265], [7.765, 2.851, 16.114], [10.122, 3.651, 20.688], [2.029, 8.901, 22.685], [3.794, 5.301, 19.013], [4.829, 5.414, 22.626], [9.674, 0.215, 18.399], [3.46, 8.906, 21.15], [8.711, 2.442, 14.366], [4.71, 3.558, 18.582], [3.449, 8.945, 19.03], [4.831, 1.913, 22.628], [0.653, 5.894, 15.264], [10.122, 7.154, 20.689], [4.871, 7.158, 20.668], [9.096, 2.068, 18.92], [7.692, 0.258, 17.449], [8.713, 5.409, 21.173], [1.08, 0.806, 17.944], [8.712, 1.909, 21.172], [0.88, 7.154, 22.267], [7.598, 7.161, 20.877], [6.121, 0.162, 22.26], [4.83, 8.911, 22.624], [6.227, 1.43, 16.456], [0.881, 3.653, 22.267], [2.342, 0.154, 20.867], [4.87, 3.657, 20.672], [10.465, 4.28, 17.571], [9.449, 7.918, 13.823], [7.09, 2.791, 13.188], [6.122, 3.66, 22.26], [6.529, 2.938, 18.264], [4.973, 10.091, 11.259], [7.27, 5.411, 22.689], [5.099, 0.337, 17.669], [2.344, 3.657, 20.87], [10.085, 8.91, 22.644], [8.457, 3.764, 17.809], [6.175, 7.084, 18.058], [2.031, 1.903, 22.684], [7.817, 6.496, 11.682], [6.122, 7.161, 22.257], [7.712, 8.025, 16.016], [4.22, 3.568, 14.217], [4.041, 7.184, 18.264], [6.062, 6.71, 15.978], [9.856, 1.528, 12.956], [3.461, 1.906, 21.153], [7.272, 1.913, 22.695], [7.594, 0.163, 20.878], [3.165, 0.218, 18.151], [7.27, 8.912, 22.69], [3.46, 5.408, 21.152], [9.206, 6.398, 15.179], [2.341, 7.156, 20.865], [8.712, 8.912, 21.171], [8.79, 8.928, 19.03], [0.007, 2.263, 15.425], [3.454, 2.069, 19.06], [4.869, 0.159, 20.671], [10.09, 1.903, 22.641], [10.12, 0.15, 20.686], [8.192, 7.144, 18.226], [0.949, 3.947, 14.694], [5.749, 4.815, 11.956], [0.839, 5.872, 17.204], [2.215, 6.943, 17.517], [8.356, 8.833, 11.371], [3.606, 4.336, 12.493], [7.826, 5.537, 16.531], [9.98, 10.018, 16.435], [6.894, 0.548, 13.077], [2.622, 8.199, 15.941], [6.309, 0.016, 19.085], [0.568, 3.122, 19.033], [5.899, 2.243, 10.981], [1.092, 9.481, 14.172], [8.247, 9.76, 15.916]]}, "structure_after_r2SCAN": {"cell_angstrom": [10.5, 10.5, 28.0], "elements": "Si O O O O O Si O O O O O Si Si O Si O O O Si O O O Si O Si Si Si O O Si Si O Si Si Si O O O Si Si O Si O O Si O O O O O Si O Si O O O O Si O Si O Si O O O O O O O O O O O O O O O Hf Hf O O O O O Hf Hf Hf Hf O O O O O O O Hf O Hf Hf O Hf O Hf Hf O O O O O Hf O O O O O O Hf O O O Hf O O Hf Hf O Hf O O Hf O Hf Hf O Hf O O O O O O Hf Hf O Ga O Li Li O O Li Li Li Li O O Ga", "tags": "11011111001111111000010010000111011000100000100000101010101000101110011111122212122121211121221121222221222111211212211212111112221221221112221111111111111111", "positions_angstrom": [[9.631, 0.74, 11.7], [2.611, 4.636, 15.984], [5.498, 1.942, 7.874], [5.422, 7.613, 11.835], [8.062, 4.058, 10.978], [3.631, 8.073, 9.979], [2.584, 6.926, 9.487], [7.777, 0.872, 14.824], [8.62, 5.064, 6.775], [3.021, 6.167, 8.081], [5.212, 1.317, 14.684], [10.254, 5.626, 11.169], [5.007, 8.632, 10.641], [8.707, 5.528, 10.741], [9.966, 7.374, 16.995], [0.426, 8.79, 13.09], [5.128, 5.338, 16.346], [2.45, 4.68, 5.872], [6.457, 4.384, 8.104], [3.416, 8.642, 6.336], [3.221, 0.674, 7.514], [8.426, 5.916, 9.205], [1.993, 8.897, 7.132], [6.089, 3.212, 7.052], [1.227, 7.494, 12.437], [8.752, 9.887, 7.397], [2.376, 6.126, 6.566], [6.188, 8.374, 7.887], [5.011, 3.895, 6.049], [3.714, 1.535, 9.944], [4.133, 4.259, 15.702], [4.701, 1.28, 11.185], [9.232, 0.253, 6.097], [1.188, 5.97, 11.87], [3.986, 2.121, 14.057], [0.744, 7.982, 7.658], [3.233, 3.182, 7.867], [9.786, 8.64, 7.569], [1.13, 7.602, 9.192], [7.53, 5.58, 7.891], [8.826, 3.444, 6.676], [0.48, 1.343, 7.715], [0.002, 1.269, 6.155], [3.533, 9.895, 5.305], [1.681, 4.832, 12.921], [3.462, 3.5, 6.268], [7.404, 2.807, 6.204], [4.726, 8.61, 7.269], [8.807, 0.345, 8.716], [3.287, 2.171, 5.361], [6.616, 6.6, 13.944], [3.953, 1.818, 8.416], [8.115, 0.22, 11.762], [2.821, 0.724, 5.908], [3.892, 1.77, 12.473], [9.991, 2.781, 5.748], [4.564, 8.031, 16.216], [9.069, 2.975, 8.218], [6.406, 6.434, 12.375], [6.768, 6.92, 7.469], [9.789, 1.638, 8.775], [0.836, 6.633, 6.728], [6.74, 3.543, 11.772], [7.237, 9.408, 7.223], [2.455, 2.125, 14.582], [10.494, 9.79, 11.856], [10.166, 1.593, 10.351], [3.229, 7.18, 5.655], [1.272, 0.677, 5.394], [2.381, 5.878, 10.717], [9.517, 4.682, 14.274], [6.144, 8.558, 9.49], [4.552, 2.972, 16.601], [8.631, 5.724, 18.999], [2.893, 10.412, 16.283], [10.279, 5.784, 22.576], [2.222, 5.79, 22.616], [7.79, 4.042, 20.808], [1.247, 0.68, 15.561], [1.074, 0.535, 22.196], [7.887, 3.168, 16.055], [10.317, 4.034, 20.619], [2.223, 9.284, 22.616], [3.957, 5.676, 18.937], [5.024, 5.796, 22.557], [9.835, 0.574, 18.353], [3.655, 9.289, 21.081], [8.842, 2.696, 14.329], [4.857, 3.932, 18.512], [3.614, 9.319, 18.965], [5.025, 2.296, 22.559], [0.774, 6.229, 15.196], [10.316, 7.536, 20.62], [5.065, 7.541, 20.599], [9.294, 2.451, 18.838], [7.853, 0.618, 17.447], [8.907, 5.792, 21.104], [1.242, 1.12, 17.845], [8.907, 2.292, 21.103], [1.075, 7.537, 22.198], [7.792, 7.544, 20.808], [6.315, 0.544, 22.191], [5.024, 9.293, 22.555], [6.369, 1.751, 16.403], [1.076, 4.036, 22.198], [2.536, 0.536, 20.798], [5.064, 4.039, 20.603], [10.626, 4.601, 17.352], [9.54, 8.137, 13.691], [7.169, 2.952, 13.176], [6.317, 4.043, 22.19], [6.679, 3.32, 18.222], [4.98, 10.167, 11.216], [7.464, 5.794, 22.62], [5.271, 0.668, 17.639], [2.539, 4.039, 20.801], [10.28, 9.292, 22.575], [8.578, 4.113, 17.728], [6.306, 7.391, 17.992], [2.226, 2.285, 22.615], [7.859, 6.622, 11.638], [6.317, 7.544, 22.188], [7.836, 8.337, 15.949], [4.32, 3.793, 14.128], [4.181, 7.556, 18.2], [6.19, 7.029, 15.917], [9.963, 1.723, 12.939], [3.656, 2.289, 21.084], [7.467, 2.295, 22.626], [7.788, 0.545, 20.809], [3.333, 0.58, 18.09], [7.464, 9.295, 22.621], [3.655, 5.791, 21.083], [9.322, 6.666, 15.137], [2.536, 7.539, 20.796], [8.906, 9.295, 21.102], [8.96, 9.276, 18.966], [0.1, 2.488, 15.41], [3.614, 2.444, 18.985], [5.063, 0.542, 20.602], [10.284, 2.286, 22.572], [10.315, 0.532, 20.616], [8.329, 7.493, 18.188], [1.037, 4.214, 14.798], [5.806, 4.941, 11.932], [0.981, 6.258, 17.12], [2.348, 7.328, 17.448], [8.504, 8.868, 11.958], [3.615, 4.572, 12.435], [7.948, 5.849, 16.484], [10.109, 10.296, 16.408], [6.943, 0.849, 13.161], [2.784, 8.526, 15.833], [6.481, 0.445, 19.071], [0.687, 3.495, 18.914], [5.933, 2.345, 10.996], [1.258, 9.609, 14.203], [8.368, 10.07, 15.942]]}, "run_times": ["melt and quench of 2 cells with the learned potential PET-MAD, 64 runs (158 atoms): 2,067 to 6,569 s each on 4 vCPUs (AMD EPYC, Intel Xeon).", "r²SCAN relaxation, 126 runs (158 atoms): 96 to 869 s each on 16 vCPUs (AMD EPYC, Intel Xeon).", "HSE06 single point, 4 runs (158 atoms): 362 to 880 s each on 16 vCPUs (AMD EPYC, Intel Xeon)."]}